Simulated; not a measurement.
{"formula": "VRu3P2", "space_group": "Pmc2_1", "property": "electric field gradients and quadrupole couplings", "method": {"name": "r²SCAN", "program": "dft", "known_error": "In our tests on 74 crystals, none a known magnet or with a U, 83 quadrupole couplings lay typically 10% from the measured ones, but small ones can be far off, and in four salts with nearly degenerate d orbitals Fe's Mössbauer splittings were mostly 1.6 to 3 times too large."}, "notes": ["The gradients are for atoms at rest. Vzz is the tensor's principal value of largest size. A coupling is the size of eQVzz/h, for the isotope's tabulated quadrupole moment Q (Stone, IAEA, INDC(NDS)-0833, 2021). A site's number counts its element's sites in the structure's order.", "The gradients are those of the magnetic state, whose order, uneven filling of the orbitals or slight distortion can give a site a gradient or an asymmetry that the structure's symmetry forbids. Where it makes a site's atoms differ, the largest is given. An NQR line leaves out the hyperfine field of that order, which would split it.", "The remaining notes are on the crystal's structure and ground state.", "r²SCAN can give a metal moments that are too large, or that the real one lacks, and can choose the wrong order."], "caution": "Some of these results are doubtful; see the notes after them.", "values": {"sites": {"V": {"Vzz_1e21_V_per_m2": 4.15, "asymmetry": 0.98, "isotope": "51V", "quadrupole_coupling_size_MHz": 5.21, "highest_NQR_line_MHz": 1.0}, "Ru1": {"Vzz_1e21_V_per_m2": 1.98, "asymmetry": 0.27, "isotope": "101Ru", "quadrupole_coupling_size_MHz": 22.0, "highest_NQR_line_MHz": 6.52}, "Ru2": {"Vzz_1e21_V_per_m2": -1.68, "asymmetry": 0.39, "isotope": "101Ru", "quadrupole_coupling_size_MHz": 18.7, "highest_NQR_line_MHz": 5.45}, "Ru3": {"Vzz_1e21_V_per_m2": 7.85, "asymmetry": 0.81, "isotope": "101Ru", "quadrupole_coupling_size_MHz": 87.3, "highest_NQR_line_MHz": 23.8}, "P1": {"Vzz_1e21_V_per_m2": -2.37, "asymmetry": 0.28}, "P2": {"Vzz_1e21_V_per_m2": -2.37, "asymmetry": 0.09}}}, "structure": {"cell": {"a": 3.795, "b": 6.778, "c": 6.113}, "sites": [["V", "2a", 0, 0.0857, 0], ["Ru", "2a", 0, 0.3188, 0.3756], ["Ru", "2b", 0.5, 0.1878, 0.6694], ["Ru", "2b", 0.5, 0.4057, 0.0533], ["P", "2a", 0, 0.3684, 0.7546], ["P", "2b", 0.5, 0.1324, 0.2863]], "relaxed_in": "r²SCAN", "starting_structure": "a calculated one from the Alexandria database"}, "ground_state": {"method": "r²SCAN", "program": "dft", "energy_above_hull_meV_per_atom": 0, "magnetic_order": "antiferromagnetic"}, "notes_on_the_results": {"notes": ["By Löwdin's projections, V's d orbitals hold 3.92 electrons, and dxy + dx²−y² − (dxz + dyz)/2 − dz² is +0.18, with z along the axis of Vzz. These counts move charge from anions to cations, so they compare only between sites with like neighbours, and to about 0.03 electron. A positive imbalance makes Vzz more positive, but uneven p orbitals, which aren't counted, often outweigh it.", "At Ru1, Ru2, Ru3, P1 and P2, a coarser mesh of k-points may change the gradient by up to a quarter, or by 0.04 × 10²¹ V/m² where it is small.", "Where the asymmetry is near 1, Vzz's sign and axis say little."]}, "run_times": {"this_property": ["r²SCAN single point with electric field gradients, 2 runs (12 atoms, spin-polarised): 1.9 min (540 k-points) and 3.3 min (1,176 k-points) on 16 vCPUs (AMD EPYC).", "r²SCAN single point (12 atoms, 540 k-points, spin-polarised): 97 s on 16 vCPUs (AMD EPYC).", "Together these used 1.8 vCPU-hours."]}}